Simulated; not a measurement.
{"formula": "AgVO2(IO3)2", "space_group": "Pccn", "property": "cell", "units": {"volume": "Å³ per atom", "a": "Å", "b": "Å", "c": "Å"}, "notes": ["A calculated cell leaves out zero-point and thermal expansion, unless its method names them.", "The starting structure is a measured one from the Crystallography Open Database, with 192 atoms in the primitive cell.", "The ground states with a U are in PBE+U (U = 2.4 eV on V).", "A method without structure_from relaxed the crystal itself. Its time sums all of its runs on this crystal, with any search of magnetic orders. A method with structure_from starts from that ground state, whose runs its time leaves out, and so does one with relaxed_again_from, which then relaxes the crystal by its own method. Runs on elements and free atoms, which many crystals share, are mostly left out too. Machines differ, so like runs' times can differ severalfold. K-points are counted before symmetry."], "caution": "Some of these results are doubtful; see the notes after them.", "calculated": {"the local density approximation": [{"method": "LDA", "program": "our DFT code", "values": {"volume": 12.68, "a": 10.288, "b": 17.156, "c": 13.789}, "vCPU_hours": 12, "longest_run": "Our DFT code, LDA single point (192 atoms, 32 k-points): 6.6 min on 16 vCPUs (AMD EPYC)"}], "GGAs": [{"method": "BLYP", "program": "our DFT code", "caution": "Some of these results are doubtful; see the notes after them.", "values": {"volume": 16.54, "a": 11.062, "b": 19.962, "c": 14.383}, "vCPU_hours": 7.0, "longest_run": "Our DFT code, BLYP relaxation (192 atoms, 4 k-points, 13 steps): 6.9 min on 16 vCPUs (Intel Xeon)"}, {"method": "PBE", "program": "our DFT code", "values": {"volume": 15.14, "a": 10.79, "b": 18.996, "c": 14.182}, "vCPU_hours": 8.5, "longest_run": "Our DFT code, PBE single point (192 atoms, 4 k-points, spin-polarised): 7.4 min on 16 vCPUs (Intel Xeon)"}, {"method": "PBEsol", "program": "our DFT code", "values": {"volume": 13.61, "a": 10.483, "b": 17.894, "c": 13.927}, "vCPU_hours": 9.8, "longest_run": "Our DFT code, PBEsol single point with band energies (192 atoms, 12 k-points, bands at 53 k-points): 12 min on 16 vCPUs (AMD EPYC)"}, {"method": "revPBE", "program": "our DFT code", "caution": "Some of these results are doubtful; see the notes after them.", "values": {"volume": 18.2, "a": 11.83, "b": 20.953, "c": 14.101}, "vCPU_hours": 10, "longest_run": "Our DFT code, revPBE relaxation (192 atoms, 4 k-points, 18 steps): 8.7 min on 16 vCPUs (AMD EPYC)"}, {"method": "RPBE", "program": "our DFT code", "caution": "Some of these results are doubtful; see the notes after them.", "values": {"volume": 19.33, "a": 12.305, "b": 21.565, "c": 13.986}, "vCPU_hours": 13, "longest_run": "Our DFT code, RPBE relaxation (192 atoms, 4 k-points, 17 steps): 14 min on 16 vCPUs (AMD EPYC)"}], "GGAs with dispersion forces": [{"method": "PBE+D3", "program": "our DFT code", "values": {"volume": 13.99, "a": 10.686, "b": 17.827, "c": 14.101}, "vCPU_hours": 7.6, "longest_run": "Our DFT code, PBE+D3 relaxation (192 atoms, 4 k-points, 11 steps): 7.2 min on 16 vCPUs (AMD EPYC)"}, {"method": "revPBE+D3", "program": "our DFT code", "values": {"volume": 13.98, "a": 10.803, "b": 17.511, "c": 14.186}, "vCPU_hours": 8.3, "longest_run": "Our DFT code, revPBE+D3 relaxation (192 atoms, 4 k-points, 9 steps): 5.2 min on 16 vCPUs (Intel Xeon)"}], "meta-GGAs": [{"method": "r²SCAN", "program": "our DFT code", "values": {"volume": 14.02, "a": 10.695, "b": 17.814, "c": 14.133}, "vCPU_hours": 6.9, "longest_run": "Our DFT code, r²SCAN single point (192 atoms, 4 k-points, spin-polarised): 6.9 min on 16 vCPUs (Intel Xeon)"}, {"method": "r²SCAN+D3", "program": "our DFT code", "values": {"volume": 13.59, "a": 10.674, "b": 17.351, "c": 14.089}, "vCPU_hours": 7.0, "longest_run": "Our DFT code, r²SCAN+D3 single point (192 atoms, 4 k-points, spin-polarised): 5.5 min on 16 vCPUs (AMD EPYC)"}, {"method": "r²SCAN+D4", "program": "our DFT code", "values": {"volume": 13.62, "a": 10.683, "b": 17.376, "c": 14.086}, "vCPU_hours": 10, "longest_run": "Our DFT code, r²SCAN+D4 single point with band energies (192 atoms, 4 k-points, bands at 20 k-points): 12 min on 16 vCPUs (Intel Xeon)"}, {"method": "r²SCAN+rVV10", "program": "our DFT code", "values": {"volume": 13.42, "a": 10.666, "b": 17.153, "c": 14.08}, "vCPU_hours": 7.9, "longest_run": "Our DFT code, r²SCAN+rVV10 relaxation (192 atoms, 4 k-points, 9 steps): 4.6 min on 16 vCPUs (Intel Xeon)"}, {"method": "SCAN", "program": "VASP 6.6.1", "values": {"volume": 13.77, "a": 10.643, "b": 17.661, "c": 14.062}}], "functionals with a Hubbard U": [{"method": "PBE+U", "program": "our DFT code", "values": {"volume": 15.15, "a": 10.79, "b": 19.034, "c": 14.158}, "vCPU_hours": 9.9, "longest_run": "Our DFT code, PBE+U single point (192 atoms, 18 k-points): 11 min on 16 vCPUs (Intel Xeon)"}], "hybrid functionals": [{"method": "B3LYP", "program": "our DFT code", "caution": "Some of these results are doubtful; see the notes after them.", "values": {"volume": 15.6, "a": 10.803, "b": 19.346, "c": 14.336}, "vCPU_hours": 22, "longest_run": "Our DFT code, B3LYP relaxation (192 atoms, 2 k-points, 10 steps): 13 min on 32 vCPUs (AMD EPYC)"}, {"method": "HSE06", "program": "our DFT code", "values": {"volume": 14.68, "a": 10.619, "b": 18.789, "c": 14.126}, "vCPU_hours": 23, "longest_run": "Our DFT code, HSE06 relaxation (192 atoms, 2 k-points, 10 steps): 19 min on 32 vCPUs (AMD EPYC)"}, {"method": "HSE06+D3", "program": "our DFT code", "values": {"volume": 13.57, "a": 10.54, "b": 17.633, "c": 14.018}, "vCPU_hours": 17, "longest_run": "Our DFT code, HSE06+D3 relaxation (192 atoms, 2 k-points, 11 steps): 13 min on 32 vCPUs (Intel Xeon)"}, {"method": "PBE0", "program": "our DFT code", "values": {"volume": 14.63, "a": 10.617, "b": 18.725, "c": 14.135}, "vCPU_hours": 14, "longest_run": "Our DFT code, PBE0 relaxation (192 atoms, 2 k-points, 10 steps): 10 min on 32 vCPUs (AMD EPYC)"}, {"method": "r²SCAN0", "program": "our DFT code", "values": {"volume": 13.96, "a": 10.588, "b": 17.941, "c": 14.114}, "vCPU_hours": 25, "longest_run": "Our DFT code, r²SCAN0 relaxation (192 atoms, 2 k-points, 10 steps): 25 min on 32 vCPUs (Intel Xeon)"}, {"method": "r²SCANh", "program": "our DFT code", "values": {"volume": 14.0, "a": 10.66, "b": 17.857, "c": 14.127}, "vCPU_hours": 16, "longest_run": "Our DFT code, r²SCANh relaxation (192 atoms, 2 k-points, 8 steps): 7.3 min on 32 vCPUs (AMD EPYC)"}]}, "without_a_value": [{"methods": ["revTPSS in VASP", "HSEsol in our DFT code", "AM05 in VASP", "BEEF-vdW in VASP", "vdW-DF2 in VASP", "rev-vdW-DF2 in VASP", "optB86b-vdW in VASP", "optB88-vdW in VASP", "vdW-DF-cx in VASP", "vdW-DF3-opt2 in VASP", "LAK in VASP", "PBEsol in VASP", "r²SCAN in VASP", "PBE in VASP"], "why": "It gave no result. It was stopped before it finished."}, {"methods": ["MS2 in VASP"], "why": "It gave no result. VASP ran short of memory or was stopped at our time limit for one cycle."}, {"methods": ["r²SCAN-L in VASP"], "why": "Our set-up doesn't run it."}, {"methods": ["OFR2 in VASP"], "why": "Our set-up doesn't run it."}, {"methods": ["rVV10 in VASP"], "why": "It gave no result. VASP was stopped at our time limit for one cycle."}, {"methods": ["r²SCAN in ABINIT"]}], "notes_on_the_results": {"notes_on_several_methods": [{"methods": ["BLYP", "revPBE", "RPBE", "B3LYP"], "note": "Its relaxation moved far from the starting structure, so its bonding may differ from the real crystal's."}]}}